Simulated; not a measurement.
{"formula": "La3CuGe", "space_group": "C2/m", "property": "plasma frequency and Fermi velocity", "method": {"name": "r²SCAN", "program": "The DFT code and BoltzTraP2 26.3.1", "known_error": "In our tests on 28 metals, its plasma frequencies missed the measured ones by 13% in the median and were mostly too high, most of all in the magnets Fe and FeSn, at 1.7 and 2.6 times the measured."}, "notes": ["BoltzTraP2 interpolated the bands from 1513 irreducible k-points. The sums over the Fermi surface are at 300 K, without spin–orbit coupling. The plasma frequency is Drude's, unscreened. All electrons are taken to have one mean free path λ, which isn't calculated. Correlations that make electrons heavier are left out.", "These are the figures of the magnetic order that is given, and can change much with that order.", "The remaining notes are on the crystal's structure and ground state.", "r²SCAN can give a metal moments that are too large, or that the real one lacks, and can choose the wrong order."], "caution": "The crystal's structure or ground state is in some doubt; see the notes after the results.", "values": {"plasma_frequency_eV": 1.91, "rms_fermi_velocity_1e5_m_per_s": 2.37, "resistivity_times_mean_free_path_1e-16_ohm_m2": 34.2, "lowest_plasma_frequency_eV": 1.59, "highest_plasma_frequency_eV": 2.39, "resistivity_times_mean_free_path_along_best_axis_1e-16_ohm_m2": 23.8, "resistivity_times_mean_free_path_along_worst_axis_1e-16_ohm_m2": 44.3, "spin_polarisation_of_current_percent": 18}, "structure": {"cell": {"a": 15.773, "b": 4.231, "c": 8.78, "beta": 90.59}, "sites": [["La", "4i", 0.0389, 0, 0.3337], ["La", "4i", 0.2471, 0, 0.6835], ["La", "4i", 0.3943, 0, 0.0593], ["Cu", "4i", 0.2138, 0, 0.0565], ["Ge", "4i", 0.3878, 0, 0.4255]], "relaxed_in": "r²SCAN", "starting_structure": "a calculated one from the Alexandria database"}, "ground_state": {"method": "r²SCAN", "program": "dft", "energy_above_hull_meV_per_atom": 79, "magnetic_order": "ferromagnetic", "kind_of_order_is_decided_in_this_method": false}, "notes_on_the_results": {"notes": ["The plasma frequency is 2.39 eV along b, 1.65 at 9° from the normal to the bc plane and 1.59 at 9° from c, with a root mean square of 1.91.", "The resistivity times λ is 23.8 × 10⁻¹⁶ Ω m² along b, 43.1 at 14° from a and 44.3 at 14° from the normal to the ab plane, with a harmonic mean of 34.2.", "The mean plasma frequency is 1.47 eV for the majority spin and 1.22 eV for the minority spin, which add in squares. In these sums the two spins have 0.40 and 0.33 states per eV and atom, with root-mean-square velocities of 2.45 and 2.26 × 10⁵ m/s. With one relaxation time, the current's spin polarisation is 18%, in favour of the majority spin.", "The remaining notes are on the crystal's structure and ground state.", "The magnetic order is undecided, since the lowest states are too close to rank with confidence."]}, "run_times": {"this_property": ["r²SCAN single point with band energies, 9 runs (10 atoms, 288 k-points, spin-polarised): from 52 s (bands at 80 k-points) to 2.4 min (bands at 213 k-points) on 16 vCPUs (Intel Xeon), summing to 18 min.", "BoltzTraP2, band interpolation and Boltzmann transport, 4 runs (10 atoms): from 3 s (14 bands, 80 irreducible k-points) to 14 s (15 bands, 1,513 irreducible k-points) on 4 vCPUs (AMD EPYC), summing to 27 s.", "Together these used 5.0 vCPU-hours."]}}